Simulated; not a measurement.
{"formula": "LaMgAu4Zn2", "space_group": "R-3m", "property": "relaxed structure and formation energy", "method": {"name": "r²SCAN", "program": "dft", "known_error": "On alloys and other crystals with few anions or none in our tests, it missed measured formation enthalpies by 0.05 eV per atom and volumes by 1.5% on average. Its competing phases and elements may have used any of our builds. Put on one zero, their energies agreed within 0.13 meV per atom in nine of ten, but about one magnetic run in fifty ended in another state."}, "notes": ["A learned potential took the relaxation's first steps, and DFT finished it. No distortion of lower symmetry was looked for, except any that an order of spins or orbitals brings, so the crystal may be unstable against one.", "The values with spin–orbit coupling rest on a further run, with no atom moved. All the others leave it out.", "The hull is built from a list of measured and predicted phases of these elements, in the same method. Most of those were relaxed by a learned potential and then loosely by DFT, which in a few left the potential's cell as it was.", "In our tests the cohesive energies of 22 transition metals missed by 0.4 eV per atom on average, and a compound carries its elements' errors in proportion.", "The states at the Fermi level are averaged over about 0.1 eV.", "A label such as Au1 counts that element's sites, in the structure's order.", "The formation energy is relative to double hcp La, hcp Mg, fcc Au and hcp Zn.", "Our list of phases has no other structure of this formula, so none was compared."], "structure": {"cell": {"a": 4.48, "c": 26.968}, "sites": [["La", "3a", 0, 0, 0], ["Mg", "3b", 0, 0, 0.5], ["Au", "6c", 0, 0, 0.1286], ["Au", "6c", 0, 0, 0.3993], ["Zn", "6c", 0, 0, 0.2373]], "relaxed_in": "r²SCAN", "before_relaxation": {"source": "a calculated one from the Alexandria database", "space_group": "R-3m", "cell": {"a": 4.546, "c": 26.89}, "sites": [["La", "3a", 0, 0, 0], ["Mg", "3b", 0, 0, 0.5], ["Au", "6c", 0, 0, 0.1285], ["Au", "6c", 0, 0, 0.3979], ["Zn", "6c", 0, 0, 0.2394]]}}, "values": {"formation_energy_eV_per_atom": -0.557, "energy_above_hull_meV_per_atom": 60, "cohesive_energy_eV_per_atom": 3.34, "band_gap_eV": 0.0, "states_at_fermi_level_per_eV_per_atom": 0.4, "unenhanced_sommerfeld_coefficient_mJ_per_K2_per_mol_of_atoms": 0.94, "density_g_per_cm3": 11.5, "volume_Å3_per_atom": 19.53, "magnetic_order": "none", "formation_energy_with_spin_orbit_eV_per_atom": -0.566, "band_gap_with_spin_orbit_eV": 0.0, "states_at_fermi_level_with_spin_orbit_per_eV_per_atom": 0.42, "dimensions_of_bonding": 3, "is_polar": false, "nearest_neighbours_Å": {"Au–Zn": 2.71, "Mg–Au": 2.71, "La–Au": 3.14}, "neighbours": {"La": "8 Au (6 at 3.14 and 2 at 3.47 Å)", "Mg": "8 Au (2 at 2.71 and 6 at 2.78 Å) and 6 Zn at 3.21 Å", "Au1": "4 Zn (3 at 2.73 and 1 at 2.93 Å), 3 Mg at 2.78 Å, 6 Au (3 at 3.09 and 3 at 3.30 Å) and 1 La at 3.47 Å", "Au2": "3 Zn at 2.71 Å, 1 Mg at 2.71 Å, 3 Au at 3.09 Å and 3 La at 3.14 Å", "Zn": "7 Au (3 at 2.71, 3 at 2.73 and 1 at 2.93 Å) and 3 Mg at 3.21 Å"}, "shortest_distances_of_other_pairs_Å": {"La–Zn": 3.66}, "lowest_mixture_of_other_formulas": [{"formula": "La2Au6Zn3", "space_group": "R-3c", "share_of_atoms": 0.642, "formation_energy_eV_per_atom": -0.661, "structure_is_by_analogy": true}, {"formula": "MgAu", "space_group": "Pm-3m", "share_of_atoms": 0.25, "formation_energy_eV_per_atom": -0.61, "structure_is_from": "the Materials Project"}, {"formula": "LaAu4Zn9", "space_group": "I4/mcm", "share_of_atoms": 0.058, "formation_energy_eV_per_atom": -0.386, "structure_is_by_analogy": true}, {"formula": "LaAu2Zn9", "space_group": "I4_1/amd", "share_of_atoms": 0.05, "formation_energy_eV_per_atom": -0.356, "structure_is_from": "Alexandria"}], "energy_above_that_mixture_meV_per_atom": 60}, "notes_on_the_results": {"notes": ["No lower state came from starting with parallel spins."]}, "run_times": {"relaxation_and_ground_state": ["The learned potential PET-MAD, first guess at the structure, which DFT may not use (8 atoms): 13 s on 4 vCPUs (Intel Xeon).", "r²SCAN single point, 5 runs (8 atoms): from 9 s (256 k-points, light settings) to 17 s (722 k-points) on 4 vCPUs (AMD EPYC), summing to 64 s.", "r²SCAN relaxation (8 atoms, 338 k-points, 5 steps): 10 s on 16 vCPUs (AMD EPYC).", "r²SCAN single point with band energies (8 atoms, 338 k-points, bands at 156 k-points): 9 s on 16 vCPUs (AMD EPYC).", "r²SCAN single point with density of states (8 atoms, 196 k-points, 1,568-point k-mesh for the density of states): 11 s on 16 vCPUs (AMD EPYC).", "r²SCAN+SOC single point with density of states (8 atoms, 196 k-points, 1,568-point k-mesh for the density of states): 24 s on 16 vCPUs (AMD EPYC).", "Together these used 20 vCPU-minutes."]}}